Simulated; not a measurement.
{"formula": "Ta2O5", "space_group": "C2/c", "property": "point defect", "of": {"defect": "Ru on Ta's site"}, "method": {"name": "HSE06 supercell at one k-point, with the atoms relaxed from where r²SCAN left them after a search in PBEsol, and corrected for its size, with r²SCAN's changes of energy in a larger supercell of 168 atoms", "program": "VASP 6.6.1, with our DFT code for the band gap and the permittivities, and pydefect 0.10.1 for the correction", "known_error": "Twelve levels of V to Ni in five semiconductors, none an oxide or halide, lay 0.2 eV too near the valence band on average and up to 0.75; those tests had no larger supercell, no relaxation in the hybrid and no 4d or 5d guest. This method failed a later check on impurities of many sorts, though it would have passed without the cases in Ge. It missed 11 of 52 measured levels, and we allowed at most a fifth. With each missed one put at a band edge, it was off by 17% of the gap on average, and a guess of mid-gap by 24%. That leaves out 54 more, which it hadn't settled or hadn't been run for. Of the 33 in hosts other than Ge it missed 2, and was off by 9%, against that guess's 24%."}, "notes": ["Charges from +3 to −3 were calculated, in a supercell of 70 atoms whose images lie 9.7 Å apart. There, at one mean-value k-point, away from Γ, VASP relaxed 77 defect structures with PBEsol, and then, with r²SCAN, the best at each charge that the defect held. A relaxation stops, often at its first step in the second functional, once it is predicted to gain under 4 meV more in the first or 8 meV in the second, and that gain is counted. One that runs out of steps may have up to 50 meV left. The size correction (after Kumagai and Oba) uses a static permittivity of 20 to 47 by axis.", "Where Ru has a partly filled d or f shell, its levels are less sure, since its starting structures and spins come from semilocal functionals, and a hybrid too can misplace such a shell.", "Each charge's spin was chosen at a k-point that splits degenerate levels, and in PBEsol unless another came close there, so a higher one may be the true one. Only the nearest neighbours are listed, so longer bonds may be left out.", "In such a compound of Ta, HSE06's gap may be too wide as well as too narrow, and the levels' depths err with it.", "The remaining notes are on the crystal's structure and ground state.", "In a wide-gap oxide of Ti, V, Nb, Ta, Mo or W, the gap in r²SCAN is typically 0 to 15% below the measured edge of absorption, by our tests."], "caution": "Some of these results are doubtful; see the notes after them.", "values": {"host_band_gap_eV": 4.7, "stable_charges": [3, 2, 1, 0, -1, -2, -3], "transition_levels": [{"charges": "+3/+2", "above_valence_band_eV": 0.41, "below_conduction_band_eV": 4.29}, {"charges": "+2/+1", "above_valence_band_eV": 0.72, "below_conduction_band_eV": 3.98}, {"charges": "+1/0", "above_valence_band_eV": 1.01, "below_conduction_band_eV": 3.69}, {"charges": "0/-1", "above_valence_band_eV": 2.28, "below_conduction_band_eV": 2.42}, {"charges": "-1/-2", "above_valence_band_eV": 2.99, "below_conduction_band_eV": 1.71}, {"charges": "-2/-3", "above_valence_band_eV": 3.78, "below_conduction_band_eV": 0.93}], "capture_of_a_carrier": {"charge_before": 0, "captures": "electron", "zero_phonon_line_eV": 2.42, "relaxation_energy_eV": 0.79, "mean_phonon_energy_meV": 90, "huang_rhys_factor": 8.7, "classical_barrier_to_nonradiative_capture_eV": 0.85, "emission_peak_if_radiative_eV": 1.63, "emission_width_at_300_K_eV": 0.65}}, "structure": {"cell": {"a": 12.82, "b": 4.867, "c": 5.534, "beta": 103.83}, "sites": [["Ta", "8f", 0.1403, 0.2463, 0.2653], ["O", "4e", 0, 0.1032, 0.25], ["O", "8f", 0.1103, 0.4452, 0.975], ["O", "8f", 0.2049, 0.0707, 0.6276]], "relaxed_in": "r²SCAN", "starting_structure": "a calculated one from the Open Quantum Materials Database"}, "ground_state": {"method": "r²SCAN", "program": "our DFT code", "energy_above_hull_meV_per_atom": 0, "magnetic_order": "none"}, "notes_on_the_results": {"notes": ["VASP then relaxed the perfect cell and seven of the defect's structures in HSE06, on the same lattice. The perfect cell's atoms moved by up to 0.04 Å, which gained 0.08 eV, and the defect's structures were given the same moves beforehand. The valence-band top is the perfect cell's highest level, moved by r²SCAN's step from its k-point to the true top. The gap of 4.70 eV is HSE06's by our DFT code on r²SCAN's structure, plus the 0.01 eV by which relaxing widened it at the cell's k-point. These values leave out spin–orbit coupling, which narrows the ground state's gap by 0.04 eV.", "With r²SCAN, VASP also relaxed the states that are stable or nearly so in a larger supercell, of 168 atoms whose images lie 12.8 Å apart, and corrected them likewise. That changed their energies by +0.23 eV at +3, +0.13 eV at +2, 0.00 eV at +1, 0.00 eV at 0, +0.05 eV at −1, +0.11 eV at −2 and +0.22 eV at −3. HSE06 wasn't run in that cell, and its energies at those charges are given the same changes. A still larger cell might move a level by up to as much again, either way.", "As the Fermi level rises through the gap, the defect's charge goes from +3 to +2, then +1, then 0, then −1, then −2, then −3. (+3/+2) lies 0.41 eV above the valence-band top and 4.29 eV below the conduction-band bottom. (+2/+1) lies 0.72 eV above the valence-band top and 3.98 eV below the conduction-band bottom. (+1/0) lies 1.01 eV above the valence-band top and 3.69 eV below the conduction-band bottom. (0/−1) lies 2.28 eV above the valence-band top and 2.42 eV below the conduction-band bottom. (−1/−2) lies 2.99 eV above the valence-band top and 1.71 eV below the conduction-band bottom. (−2/−3) lies 3.78 eV above the valence-band top and 0.93 eV below the conduction-band bottom.", "Counting from the valence-band top, the study from r²SCAN's energies, in HSE06's gap of 4.69 eV on r²SCAN's structure, has (+3/+2) at 0.83 eV; (+2/+1) at 1.05 eV; (+1/0) at 1.35 eV; (0/−1) at 2.61 eV; (−1/−2) at 3.18 eV; (−2/−3) at 3.73 eV.", "At a charge of −3, it has 6 O at 1.97 to 2.14 Å, where Ta had 6 O at 1.83 to 2.15 Å, and lies 0.3 Å off the site. At a charge of −2, with one unpaired electron and 87% of the atoms' spin on one Ru, it has 6 O at 1.94 to 2.09 Å, where Ta had 6 O at 1.83 to 2.15 Å. At a charge of −1, with two unpaired electrons and 78% of the atoms' spin on one Ru, it has 6 O at 1.82 to 2.09 Å, where Ta had 6 O at 1.83 to 2.15 Å. At a charge of 0, with three unpaired electrons and 71% of the atoms' spin on one Ru, it has 6 O at 1.81 to 2.06 Å, where Ta had 6 O at 1.83 to 2.15 Å. At a charge of +1, with two unpaired electrons and 68% of the atoms' spin on one Ru, it has 6 O at 1.73 to 2.03 Å, where Ta had 6 O at 1.83 to 2.15 Å.", "The defect's own relaxation in HSE06 gained 0.19 eV at +3, 0.11 eV at +2, 0.06 eV at +1, 0.01 eV at 0, 0.01 eV at −1, 0.03 eV at −2 and 0.04 eV at −3.", "At a charge of 0 the defect can capture an electron from the conduction-band bottom, which frees 2.42 eV. The atoms then move, by 1.3 amu^½ Å in mass-weighted distance, and give 0.79 eV to phonons, so the emission peaks at 1.63 eV. Of that relaxation, 0.34 eV is the correction for the cell's size, mostly for the ions' polarisation beyond it. The motion and its forces are only those within the cell. By the forces that set off that motion, the phonons' mean energy is 90 meV, and so the Huang–Rhys factor is 8.7. That makes the band 0.63 eV wide at half its height in the cold, and 0.65 eV at 300 K. The two states' parabolas cross 0.85 eV up, which is the classical barrier to capture without light. Any error in HSE06's gap passes into these energies. Stiff modes rule the phonons' mean energy, so the Huang–Rhys factor is a lower bound. This isn't the light of a transition within Ru's own d or f shells, which wasn't calculated. In our one test, HSE06 put the emission of C in GaN 0.6 eV too low.", "The functionals r²SCAN and HSE06 agree that this defect can turn positive (a donor level) or negative (an acceptor level), and that it is stable at a charge of +3, +2, +1, 0, −1, −2 and −3. A level counts here however deep it is, and needn't dope the crystal. Further charges may be stable in r²SCAN. The defect has no settled list of charges in DD-RSH-CAM. Of the levels that can be compared, (+3/+2) differs most: r²SCAN and HSE06 put it 18% and 9% of the way up their gaps, and differ by 9% of the gap. Levels that aren't settled in DD-RSH-CAM are left out of this comparison, and the functionals may differ more on those. These results aren't independent: each hybrid starts from r²SCAN's structures and spins and tries no other charge, and r²SCAN takes HSE06's band edges.", "Across a series of dopants on Ta's site in this crystal, r²SCAN, HSE06 and DD-RSH-CAM mostly agree on the trend of the levels that all three give as values. Among 12 dopants, 37 pairs of those levels have the same charges and lie at least 5% of the gap apart in some functional, and all three put 31 of these pairs in the same order. That leaves out any level that one of them doesn't settle, on which they may agree less. On whether a dopant can turn positive, negative, both or neither anywhere in the gap, they agree for 11 of the 12 whose stable charges all three give."]}, "run_times": {"this_property": ["Our DFT code, r²SCAN single point (14 atoms, 60 k-points): 4 s on 4 vCPUs (AMD EPYC).", "Our DFT code, HSE06 single point with band energies (14 atoms, 36 k-points, bands at 7 k-points): 61 s on 16 vCPUs (AMD EPYC).", "Our DFT code, r²SCAN single point with band energies (14 atoms, 120 k-points, bands at 4 k-points): 8 s on 4 vCPUs (AMD EPYC).", "Our DFT code, r²SCAN DFPT Γ-point phonons, permittivity and Born charges with their ground state (14 atoms, 60 k-points, further k-points of its own for the field's response): 23 s on 16 vCPUs (AMD EPYC).", "pydefect, finite-size charge corrections, 94 runs: 2 to 4 s each on 4 vCPUs, summing to 3.5 min.", "Its runs, timed or not, include those on the perfect crystal, and the semilocal search for the defect's structures."]}}